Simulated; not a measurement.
{"formula": "Na3Sc3TeS8", "space_group": "R-3m", "property": "band gap", "method": {"name": "HSE06, without phonons or spin–orbit coupling, but for the values that name the coupling", "program": "dft", "known_error": "In our tests on 150 semiconductors to which it gave 1 to 4 eV, HSE06 missed the measured gap by 0.3 eV on average, and was up to about 1 eV too narrow in ionic ones."}, "notes": ["HSE06's band edges were sought on its k-mesh, at points where the ground state's bands lie at or near their edges, and where its own levels pointed to a narrower gap. So a place that symmetry doesn't fix is usually taken from those bands, and is only rough.", "The change that spin–orbit coupling makes to the gap is from HSE06 made self-consistent with it.", "In our tests on 16 gaps under 4 eV, HSE06 with the coupling was 0.2 eV narrower than measured on average, and it can be 1 eV narrower in an ionic crystal.", "Coordinates of k are in the reciprocal axes of the conventional cell."], "structure": {"cell": {"a": 7.55, "c": 19.838}, "sites": [["Na", "9d", 0.5, 0, 0.5], ["Sc", "9e", 0.5, 0, 0], ["Te", "3a", 0, 0, 0], ["S", "6c", 0, 0, 0.2613], ["S", "18h", 0.1639, 0.8361, 0.5939]], "relaxed_in": "r²SCAN", "starting_structure": "a calculated one from the Alexandria database"}, "values": {"band_gap_eV": 2.28, "gap_type": "indirect", "valence_top_at": "near k = (0.24, 0.38, 1)", "conduction_bottom_at": "zone-boundary point k = (0, 0, 1.5)", "least_direct_gap_eV": 2.56, "least_direct_gap_at": "zone-boundary point k = (0.5, 0, 0.5)", "band_gap_with_spin_orbit_eV": 2.22, "least_direct_gap_with_spin_orbit_eV": 2.49}, "ground_state": {"method": "r²SCAN", "program": "dft", "energy_above_hull_meV_per_atom": 13, "band_gap_eV": 1.89, "band_gap_with_spin_orbit_eV": 1.89, "magnetic_order": "none"}, "run_times": {"this_property": ["HSE06 single point with band energies, 2 runs (15 atoms): 16 s (16 k-points, bands at 3 k-points) and 27 s (3×3×3 k-mesh, bands at 5 k-points) on 16 vCPUs (AMD EPYC).", "HSE06+SOC single point with band energies (15 atoms, 16 k-points, bands at 3 k-points): 1.8 min on 16 vCPUs (AMD EPYC).", "Together these used 41 vCPU-minutes."]}}